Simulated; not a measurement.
{"formula": "Ga2V2O7", "space_group": "C2/c", "property": "surface energy and band edges", "of": {"face": "(1 1 0)", "terminations": ["O, with O at 0.26 Å and 2 O at 0.43 Å beneath it as cut", "O, with O at 0.26 Å and 2 O at 0.43 Å beneath it as cut"]}, "method": {"name": "r²SCAN+U (U = 1 eV on V) on a slab", "program": "dft"}, "notes": ["The cut breaks 11.4 Ga–O (1.90 to 2.09 Å) and 7.6 V–O (2.28 Å) bonds per nm², for the two new faces together.", "The slab's two sides end in the same planes, but their atoms may lie differently, so its energy and stress are their means, and any pair of numbers has one for each.", "In the slab, the orbitals that have a U started from the crystal's own filling. The free atoms were slightly shaken. The outer ions' other fillings weren't searched, and one may lie lower.", "The slab is bare and stoichiometric. A learned potential (PET-OMat) chose its cut and starting positions, from which r²SCAN+U relaxed it.", "The remaining notes are on the crystal's structure and ground state.", "r²SCAN+U can choose the wrong magnetic order, or give one to a crystal that really has none.", "A U can give moments to a compound with one d electron that really has none, as it does the metal SrVO₃, and VO₂, whose ions really pair."], "caution": "Some of these results are doubtful; see the notes after them.", "structure": {"cell": {"a": 6.426, "b": 8.319, "c": 10.155, "beta": 105.02}, "sites": [["Ga", "8f", 0.0394, 0.1777, 0.4899], ["V", "8f", 0.2394, 0.4756, 0.1973], ["O", "4e", 0, 0.4998, 0.25], ["O", "8f", 0.053, 0.0263, 0.6313], ["O", "8f", 0.1882, 0.2969, 0.1085], ["O", "8f", 0.2231, 0.3423, 0.5915]], "relaxed_in": "r²SCAN+U (U = 1 eV on V)", "starting_structure": "a calculated one from the Alexandria database", "slab": {"atoms": 66, "thickness_A": 14.9, "surface_cell": {"a": 5.26, "b": 10.15, "gamma": 99.1}}}, "values": {"mean_surface_energy_J_per_m2": null, "ionisation_energy_eV": null, "electron_affinity_eV": null}, "ground_state": {"method": "r²SCAN+U", "program": "dft", "energy_above_hull_meV_per_atom": 77, "magnetic_order": "ferromagnetic", "kind_of_order_is_decided_in_this_method": false}, "notes_on_the_results": {"notes": ["The slab, or the cell that it's set against, may not have kept the crystal's state of spins and orbitals. More than 3.5 Å below the face, neighbouring atoms move 0.8 Å against each other as the slab relaxes, so it may no longer be a piece of this crystal. So its figures are unreliable, and none is given as a value.", "The remaining notes are on the crystal's structure and ground state.", "The magnetic order is undecided, since the lowest states are too close to rank with confidence.", "The gap depends on the order: in r²SCAN+U and on the same k-points, another state, with opposed spins and no net moment, has a gap that is 0.25 eV wider."], "on_the_method": {"known_error": "None applies, since it gives no value."}}, "run_times": {"this_property": ["The learned potential PET-OMat, first guess at the structure, which DFT may not use (22 atoms): 8 s on 4 vCPUs (AMD EPYC).", "The learned potential PET-OMat, screening and relaxations of candidate slabs, 4 runs: from 3.6 min (at most 96 atoms, 1 face) to 11 min (at most 96 atoms, 13 faces) on 16 vCPUs (AMD EPYC), summing to 23 min.", "r²SCAN+U relaxation in a fixed cell, 11 runs (spin-polarised): from 74 s (22 atoms, 126 k-points, 6 steps) to 15 min (88 atoms, 12 k-points, cell with vacuum, 20 steps) on 16 vCPUs (AMD EPYC), summing to 76 min.", "r²SCAN+U single point, 14 runs (spin-polarised): from 17 s (22 atoms, 144 k-points) to 23 min (66 atoms, 121 k-points, cell with vacuum) on 16 vCPUs (AMD EPYC), summing to 59 min.", "r²SCAN+U single point with band energies, 3 runs (spin-polarised): from 15 s (22 atoms, 75 k-points, bands at 1 k-point) to 11 min (66 atoms, 121 k-points, bands at 38 k-points, cell with vacuum) on 16 vCPUs (AMD EPYC), summing to 22 min.", "r²SCAN+U single point with band energies (22 atoms, 30 k-points, bands at 1 k-point, spin-polarised): 17 s on 4 vCPUs (AMD EPYC).", "HSE06 single point with band energies (22 atoms, 30 k-points, bands at 4 k-points, spin-polarised): 60 s on 16 vCPUs (AMD EPYC).", "HSE06 single point (88 atoms, 4 k-points, spin-polarised, cell with vacuum): 1.9 h on 32 vCPUs (AMD EPYC).", "r²SCAN+U relaxation in a fixed cell, unconverged (66 atoms, 15 k-points, spin-polarised, cell with vacuum, 50 steps): 26 min on 16 vCPUs (AMD EPYC).", "Together these used 115 vCPU-hours.", "These runs were for 4 cuts of its faces together."]}}